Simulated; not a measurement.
{"material": "amorphous SiO₂/largely crystalline HfO₂ with an oxide layer of 50% Ba and 50% Y", "family": "dipole layers between amorphous silica and largely crystalline hafnia", "design": {"dopant": "Y", "codopant": "Ba", "share": 50}, "added_cations_1e14_per_cm2": {"Ba": 3.63, "Y": 3.63}, "method": "Learned potentials made this structure. NEP89 quenched the two films, and PET-MAD relaxed them, and then, with every mass set to 25 u, melted the middle of the stack at 5000 K, held it at 3200 K for 4.5 ps, cooled it to 1400 K in 9 ps and then to 100 K, and relaxed it. r²SCAN at 500 eV (PAW, Γ point, dipole correction) then relaxed it for up to 12 steps, towards 0.12 eV/Å. Atoms tagged 0 stayed where the potentials put them, and those tagged 2 moved as one body. The undoped stacks' and crystalline oxides' values were calculated beforehand in the DFT code, with the same PAW files. A threshold shift is the vacuum step of a blank, which is the same stack with a layer of HfO₂, less this stack's.", "check_against_measurements": "This method missed its check: for six elements, differences between mean shifts were 0.32 V off, where 0.25 was allowed and predicting no change gives 0.44. That supports a large change's direction, and not its size. The other quantities are unchecked. No measured shift was compared for Ba. Measured with Y alone, in other stacks: −0.14 V for 0.1 nm of its oxide, and −0.22 V for 0.7 nm (Zheng et al., IEEE Transactions on Electron Devices, 2022).", "limits": "There is no silicon channel, gate metal or fixed charge, and the layer was put at the interface by hand. The potentials have no explicit long-range electrostatics. PET-MAD's energies favour large dipoles more than r²SCAN's do, so it probably exaggerates differences between layers. The slab's free faces can set its gap. The melt's height is fixed by an assumed volume for each oxide, which the added thickness mostly repeats.", "note": "This is one small glass. Its step scatters from glass to glass by 0.6 to 1.2 V, depending on the layer, so only the mean of many is a prediction. A state's shares are as the DFT code divides it among the atoms, and another division would give other shares.", "zero_of_the_shifts": "The blank only adds HfO₂ to HfO₂, which should shift nothing, yet its vacuum step lies 0.26 ± 0.05 V from that of the stack with no layer, for an unknown cause. So the zero of these shifts is unsure by about that much, and those from the blank were mostly more negative than the measured ones.", "threshold_shift_of_all_cells_V": {"mean": -1.091, "standard_error": 0.063, "cells": 128, "mean_from_the_stack_with_no_layer": -0.827}, "r2SCAN": {"vacuum_step_hafnia_less_silica_eV": -0.172, "slab_gap_eV": 3.722, "highest_filled_state_shares": {"O": 0.94, "Si": 0.04, "Hf": 0.0, "Y": 0.0, "Ba": 0.01}, "lowest_empty_state_shares": {"O": 0.6, "Si": 0.39, "Hf": 0.0, "Y": 0.0, "Ba": 0.01}, "threshold_shift_V": -0.793, "largest_force_left_eV_per_angstrom": 0.088, "dopants": {"Ba": {"effective_coordination_number": 5.53, "oxygen_bond_angstrom": 2.685, "share_of_its_oxygens_on_Si": 0.78, "share_of_its_oxygens_on_Hf": 0.22}, "Y": {"effective_coordination_number": 5.59, "oxygen_bond_angstrom": 2.291, "share_of_its_oxygens_on_Si": 0.35, "share_of_its_oxygens_on_Hf": 0.65}}, "Si_O_Si_bridges": 43, "oxygens_on_one_Si": 10, "O_O_bonds": 0}, "HSE06_on_that_structure": {"vacuum_step_hafnia_less_silica_eV": -0.268, "slab_gap_eV": 4.695}, "structure_from_the_learned_potentials": {"cell_angstrom": [10.5, 10.5, 29.0], "elements": "O Si Si Si O O O Si O O O O O O O Si O O Si Si O O Si O O Si O O Si O Si O Si O Si O O O Si O O O O O Si Si O O O Si O O O O Si O O Si O O O O O Si O Si O Si Si Si O O O O Hf O O O Hf Hf O Hf O Hf Hf O O Hf O O O O Hf O O O O Hf Hf O O O Hf O O Hf O O O O Hf O Hf Hf O O Hf Hf Hf O O O O O O O O O Hf O O Hf Hf Hf Hf O O O O Hf O O O O O O Y Ba O O Y Y Y O O O O O Ba Ba O Ba", "tags": "000101011001010100111011011100010111100000010000100101010111101011000101121212111112222212121112122222221121222112121211212212111121221211222111111111111111111111", "positions_angstrom": [[7.743, 0.365, 5.35], [9.655, 6.299, 7.969], [7.18, 1.645, 6.226], [8.317, 6.423, 11.016], [1.966, 5.513, 5.553], [2.868, 4.131, 9.502], [10.245, 7.582, 7.184], [2.356, 9.4, 10.131], [9.632, 1.6, 9.969], [6.762, 8.245, 5.156], [7.498, 1.3, 7.804], [1.498, 2.177, 10.972], [8.402, 5.485, 7.319], [8.617, 2.641, 13.148], [0.429, 5.288, 7.891], [8.299, 1.016, 10.679], [3.124, 0.401, 6.577], [3.268, 7.054, 7.315], [10.212, 7.041, 13.586], [3.818, 5.149, 10.397], [7.031, 7.278, 10.989], [9.973, 4.476, 5.599], [2.556, 7.246, 12.064], [1.845, 0.95, 13.419], [5.882, 6.712, 7.144], [7.554, 3.396, 12.143], [8.712, 0.258, 12.039], [7.428, 10.352, 9.891], [1.796, 0.036, 7.447], [5.55, 1.588, 6.026], [4.544, 6.226, 7.902], [1.985, 7.915, 10.716], [3.195, 3.532, 7.993], [9.246, 6.406, 9.574], [2.133, 2.247, 12.602], [1.463, 3.626, 13.157], [2.772, 5.714, 11.489], [1.057, 1.199, 8.341], [6.973, 10.341, 8.353], [4.412, 6.795, 5.017], [4.245, 4.676, 7.519], [9.366, 8.758, 5.165], [4.045, 2.17, 8.102], [3.711, 7.915, 12.887], [7.913, 9.271, 5.745], [8.308, 4.665, 5.922], [7.144, 5.593, 5.118], [2.264, 9.379, 8.492], [4.944, 4.472, 11.292], [2.872, 6.86, 5.737], [5.365, 10.351, 7.995], [4.512, 6.309, 9.507], [7.734, 9.245, 7.394], [3.699, 9.976, 10.689], [6.051, 6.814, 5.532], [0.948, 10.185, 10.526], [7.751, 3.126, 5.896], [8.436, 0.967, 13.5], [9.451, 6.854, 12.144], [6.928, 0.596, 13.897], [8.138, 4.766, 11.447], [1.903, 3.441, 6.981], [6.249, 3.532, 13.111], [0.908, 4.65, 6.458], [1.332, 6.945, 13.137], [4.654, 3.844, 12.789], [0.64, 10.018, 6.476], [0.274, 8.526, 5.985], [4.538, 0.976, 7.144], [0.708, 1.152, 9.962], [1.712, 7.989, 5.347], [7.317, 2.287, 10.955], [8.823, 0.431, 20.19], [2.154, 5.774, 22.162], [9.968, 2.113, 19.943], [10.128, 2.279, 21.955], [3.78, 2.503, 12.495], [2.155, 9.275, 22.165], [4.548, 2.242, 19.775], [4.565, 5.743, 19.747], [8.359, 0.954, 16.986], [10.055, 5.962, 19.929], [3.14, 9.349, 17.951], [3.621, 9.273, 23.562], [6.285, 0.53, 22.46], [7.401, 2.281, 22.163], [4.873, 5.779, 21.978], [6.285, 7.528, 22.461], [3.409, 3.953, 19.996], [4.916, 0.527, 23.935], [0.53, 8.914, 18.125], [7.731, 4.03, 23.979], [9.952, 9.192, 19.84], [5.982, 4.044, 20.247], [0.597, 5.907, 18.22], [7.398, 9.28, 22.165], [3.504, 0.489, 19.902], [3.621, 2.273, 23.562], [8.878, 2.278, 23.543], [10.17, 7.529, 23.91], [7.73, 0.531, 23.978], [10.126, 5.778, 21.955], [3.62, 5.773, 23.56], [4.873, 9.279, 21.979], [0.806, 7.545, 20.341], [1.96, 0.477, 18.329], [2.473, 7.523, 23.979], [8.478, 9.335, 18.402], [2.473, 4.024, 23.978], [4.916, 7.525, 23.936], [1.041, 0.524, 22.443], [8.079, 3.863, 16.588], [2.118, 7.454, 18.024], [1.041, 4.023, 22.44], [3.052, 2.244, 18.106], [2.472, 0.523, 23.983], [7.086, 4.049, 18.41], [8.878, 5.777, 23.543], [1.923, 3.98, 18.411], [3.168, 5.566, 18.12], [10.171, 4.025, 23.911], [8.734, 7.545, 20.081], [10.168, 0.528, 23.911], [4.916, 4.027, 23.937], [5.979, 7.506, 20.306], [4.874, 2.28, 21.979], [6.004, 0.615, 20.331], [6.044, 9.318, 18.357], [4.584, 9.25, 19.74], [3.503, 7.515, 19.698], [2.156, 2.272, 22.164], [7.3, 7.569, 18.593], [1.04, 7.524, 22.441], [8.877, 9.278, 23.543], [7.379, 0.579, 18.747], [7.4, 5.779, 22.164], [8.238, 2.654, 19.265], [8.32, 7.393, 16.795], [7.731, 7.528, 23.977], [6.285, 4.029, 22.461], [10.126, 9.278, 21.955], [2.061, 7.093, 16.096], [0.841, 0.429, 20.145], [0.567, 4.045, 20.204], [5.972, 5.839, 18.246], [1.079, 4.021, 16.4], [9.446, 9.459, 16.363], [0.411, 4.546, 10.984], [10.137, 5.69, 14.476], [4.069, 4.612, 14.057], [9.481, 5.592, 16.585], [2.025, 5.188, 14.779], [10.161, 2.151, 16.158], [5.891, 2.252, 18.171], [9.515, 0.664, 14.629], [0.938, 0.403, 16.536], [0.485, 2.281, 18.268], [10.01, 8.364, 14.444], [2.178, 9.413, 14.664], [6.07, 2.258, 15.524], [8.518, 5.429, 18.763], [5.725, 9.26, 11.966]]}, "structure_after_r2SCAN": {"cell_angstrom": [10.5, 10.5, 29.0], "elements": "O Si Si Si O O O Si O O O O O O O Si O O Si Si O O Si O O Si O O Si O Si O Si O Si O O O Si O O O O O Si Si O O O Si O O O O Si O O Si O O O O O Si O Si O Si Si Si O O O O Hf O O O Hf Hf O Hf O Hf Hf O O Hf O O O O Hf O O O O Hf Hf O O O Hf O O Hf O O O O Hf O Hf Hf O O Hf Hf Hf O O O O O O O O O Hf O O Hf Hf Hf Hf O O O O Hf O O O O O O Y Ba O O Y Y Y O O O O O Ba Ba O Ba", "tags": "000101011001010100111011011100010111100000010000100101010111101011000101121212111112222212121112122222221121222112121211212212111121221211222111111111111111111111", "positions_angstrom": [[7.743, 0.365, 5.35], [9.655, 6.299, 7.969], [7.18, 1.645, 6.226], [8.289, 6.341, 10.985], [1.966, 5.513, 5.553], [2.851, 4.112, 9.493], [10.245, 7.582, 7.184], [2.327, 9.361, 10.133], [9.63, 1.575, 9.962], [6.762, 8.245, 5.156], [7.498, 1.3, 7.804], [1.531, 2.083, 10.951], [8.402, 5.485, 7.319], [8.582, 2.524, 13.114], [0.429, 5.288, 7.891], [8.298, 0.965, 10.653], [3.124, 0.401, 6.577], [3.268, 7.054, 7.315], [10.164, 6.882, 13.546], [3.798, 5.133, 10.387], [6.996, 7.184, 10.959], [9.973, 4.476, 5.599], [2.502, 7.183, 12.057], [1.989, 0.816, 13.394], [5.882, 6.712, 7.144], [7.54, 3.316, 12.114], [8.725, 0.167, 11.975], [7.43, 10.301, 9.874], [1.796, 0.036, 7.447], [5.55, 1.588, 6.026], [4.544, 6.226, 7.902], [1.964, 7.873, 10.701], [3.195, 3.532, 7.993], [9.237, 6.376, 9.557], [2.189, 2.12, 12.558], [1.485, 3.486, 13.097], [2.738, 5.666, 11.469], [1.057, 1.199, 8.341], [6.973, 10.341, 8.353], [4.412, 6.795, 5.017], [4.245, 4.676, 7.519], [9.366, 8.758, 5.165], [4.045, 2.17, 8.102], [3.65, 7.861, 12.876], [7.913, 9.271, 5.745], [8.308, 4.665, 5.922], [7.144, 5.593, 5.118], [2.264, 9.379, 8.492], [4.928, 4.452, 11.267], [2.872, 6.86, 5.737], [5.365, 10.351, 7.995], [4.488, 6.304, 9.504], [7.734, 9.245, 7.394], [3.665, 9.957, 10.677], [6.051, 6.814, 5.532], [0.897, 10.122, 10.492], [7.751, 3.126, 5.896], [8.369, 0.844, 13.425], [9.423, 6.75, 12.098], [6.842, 0.486, 13.743], [8.123, 4.677, 11.408], [1.903, 3.441, 6.981], [6.237, 3.477, 13.07], [0.908, 4.65, 6.458], [1.28, 6.835, 13.107], [4.643, 3.779, 12.744], [0.64, 10.018, 6.476], [0.274, 8.526, 5.985], [4.538, 0.976, 7.144], [0.701, 1.103, 9.952], [1.712, 7.989, 5.347], [7.295, 2.218, 10.916], [8.554, 0.14, 20.034], [1.876, 5.465, 22.019], [9.699, 1.817, 19.816], [9.849, 1.97, 21.812], [3.822, 2.419, 12.4], [1.877, 8.966, 22.022], [4.3, 1.952, 19.639], [4.321, 5.451, 19.613], [8.11, 0.686, 16.847], [9.792, 5.662, 19.789], [2.888, 9.072, 17.856], [3.342, 8.964, 23.419], [6.007, 0.222, 22.317], [7.122, 1.973, 22.02], [4.594, 5.471, 21.835], [6.007, 7.22, 22.318], [3.149, 3.663, 19.883], [4.637, 0.218, 23.792], [0.269, 8.626, 18.002], [7.453, 3.722, 23.836], [9.672, 8.896, 19.704], [5.723, 3.742, 20.096], [0.344, 5.609, 18.082], [7.119, 8.971, 22.022], [3.24, 0.205, 19.802], [3.342, 1.964, 23.419], [8.599, 1.97, 23.4], [9.891, 7.22, 23.767], [7.451, 0.223, 23.835], [9.848, 5.469, 21.812], [3.341, 5.465, 23.417], [4.594, 8.97, 21.836], [0.546, 7.238, 20.185], [1.719, 0.205, 18.255], [2.194, 7.214, 23.836], [8.205, 9.045, 18.263], [2.194, 3.715, 23.835], [4.638, 7.216, 23.792], [0.762, 0.215, 22.3], [7.846, 3.586, 16.445], [1.863, 7.177, 17.962], [0.762, 3.715, 22.297], [2.821, 1.957, 17.998], [2.194, 0.214, 23.84], [6.838, 3.759, 18.273], [8.599, 5.469, 23.4], [1.679, 3.694, 18.321], [2.92, 5.28, 18.005], [9.893, 3.716, 23.768], [8.475, 7.243, 19.923], [9.89, 0.22, 23.768], [4.638, 3.718, 23.794], [5.726, 7.206, 20.153], [4.595, 1.972, 21.836], [5.736, 0.306, 20.172], [5.772, 9.011, 18.195], [4.335, 8.967, 19.604], [3.252, 7.224, 19.59], [1.877, 1.964, 22.022], [7.042, 7.272, 18.437], [0.762, 7.216, 22.298], [8.598, 8.969, 23.4], [7.118, 0.291, 18.59], [7.121, 5.47, 22.02], [7.984, 2.368, 19.125], [8.088, 7.101, 16.654], [7.452, 7.219, 23.834], [6.007, 3.72, 22.318], [9.847, 8.97, 21.812], [1.879, 6.872, 16.025], [0.565, 0.13, 20.026], [0.306, 3.752, 20.077], [5.715, 5.538, 18.098], [0.895, 3.735, 16.286], [9.242, 9.217, 16.269], [0.393, 4.444, 11.012], [10.076, 5.502, 14.382], [4.022, 4.48, 14.032], [9.24, 5.318, 16.442], [1.936, 4.981, 14.793], [9.96, 1.915, 16.093], [5.641, 1.961, 18.018], [9.419, 0.461, 14.541], [0.719, 0.143, 16.458], [0.264, 2.004, 18.17], [9.91, 8.185, 14.406], [2.066, 9.226, 14.696], [5.864, 2.065, 15.396], [8.262, 5.128, 18.62], [5.672, 9.16, 11.938]]}, "run_times": ["melt and quench of 2 cells with the learned potential PET-MAD, 64 runs (162 atoms): 2,029 to 4,530 s each on 4 vCPUs (AMD EPYC, Intel Xeon).", "r²SCAN relaxation, 128 runs (162 atoms): 105 to 1,453 s each on 16 vCPUs (AMD EPYC, Intel Xeon).", "HSE06 single point, 4 runs (162 atoms): 361 to 460 s each on 16 vCPUs (AMD EPYC)."]}